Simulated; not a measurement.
{"formula": "NaV2O4", "space_group": "P-1", "property": "relaxed structure and ground state", "method": {"name": "vdW-DF3-opt2", "program": "VASP 6.6.1", "in_general": "The crystal is relaxed with density functional theory in VASP, a plane-wave PAW code, using vdW-DF3-opt2, a nonlocal van der Waals functional, with spin. DFT starts from a learned potential's guess (PET-MAD or PET-OMat) where that lies near the starting structure, and from the starting structure too where the guess goes far. A few collinear magnetic orders are tried wherever a moment survives, and the relaxation keeps the starting symmetry unless such an order lowers it. All this is at 0 K, for perfectly ordered crystals, without zero-point energy, spin–orbit coupling or a Hubbard U. VASP gives the energies, forces and stresses, and our own optimiser moves the atoms and the cell, with the stress corrected for the finite cutoff.", "caveats": ["This functional's exchange is a GGA's, which makes a magnetic insulator's gap far too narrow, or closes it. In our test rev-vdW-DF2 gave NiCl₂ 1.0 eV, where HSE06 gave 4.2."]}, "notes": ["The crystal began in space group C2/c with 14 atoms in the primitive cell, and lost some of that symmetry.", "This functional's exchange is a GGA's, which makes a magnetic insulator's gap far too narrow, or closes it. In our test rev-vdW-DF2 gave NiCl₂ 1.0 eV, where HSE06 gave 4.2."], "caution": "Some of these results are doubtful; see the notes after them.", "structure": {"cell": {"a": 4.891, "b": 5.636, "c": 6.527, "alpha": 114.83, "beta": 103.86, "gamma": 90.02}, "sites": [["Na", "2i", 0.2408, 0.3212, 0.0062], ["V", "2i", 0.2442, 0.3568, 0.5035], ["V", "2i", 0.2864, 0.8953, 0.5019], ["O", "2i", 0.0195, 0.0301, 0.3154], ["O", "2i", 0.0261, 0.5374, 0.3176], ["O", "2i", 0.4734, 0.7111, 0.6752], ["O", "2i", 0.4886, 0.2401, 0.723]], "relaxed_in": "vdW-DF3-opt2", "starting_structure": "a measured one from the Crystallography Open Database", "before_relaxation": {"space_group": "C2/c", "cell": {"a": 11.841, "b": 5.71, "c": 4.971, "beta": 105.32}, "sites": [["Na", "4e", 0, 0.199, 0.25], ["V", "8f", 0.2487, 0.1334, 0.7698], ["O", "8f", 0.1478, 0.124, 0.0176], ["O", "8f", 0.1614, 0.372, 0.5318]]}}, "values": {"volume_Å3_per_atom": 11.25, "density_g_per_cm3": 3.98, "formation_energy_eV_per_atom": -2.422, "band_gap_eV": 0.17, "least_direct_gap_eV": 0.22, "magnetic_order": "antiferromagnetic", "net_spin_moment_μB_per_formula_unit": 0.0, "largest_atomic_spin_moment_μB": 0.68}, "measured": ["Measured at 293 K, in space group C2/c: a = 11.841 Å, b = 5.710 Å, c = 4.971 Å and β = 105.32° (Didier et al., Inorganic Chemistry, 2012; COD 4330682). The relaxed volume is 2.8% smaller. The relaxed crystal is less symmetric than the measured one: its cell's shape differs by strains of up to 1.3%, and its atoms are displaced by up to 0.18 Å."], "notes_on_the_results": {"notes": ["Relaxed NaV₂O₄: space group P-1, 14 atoms in the primitive cell, 11.25 Å³ per atom, 3.98 g/cm³", "Neighbours: Na has 6 O at 2.27 to 2.63 Å. V1 has 6 O at 1.89 to 2.02 Å [VO₆ octahedron, angles 81 to 96°]. V2 has 6 O at 1.92 to 2.09 Å and 1 V at 2.41 Å [VO₆ octahedron, angles 80 to 104°]. O1 and O3 have 3 V at 1.89 to 2.07 Å and 1 Na at 2.27 to 2.29 Å. O2 has 3 V (1 at 1.90, 1 at 2.02 and 1 at 2.09 Å) and 2 Na at 2.38 and 2.63 Å. O4 has 3 V (1 at 1.94, 1 at 1.95 and 1 at 1.97 Å) and 2 Na at 2.34 and 2.49 Å. The shortest Na–Na distance is 3.11 Å and Na–V 3.16 Å.", "Formation energy: −2.422 eV per atom, from bcc Na (space group Im-3m), bcc V (space group Im-3m) and O₂ molecules.", "Magnetism: antiferromagnetic, with no net moment. Spins are parallel out to 2.89 Å, and opposed in all of the V1–V1 pairs at 3.00 Å. That leaves out the V atoms with smaller moments. The spins form (100) layers 2.4 Å apart, two up and two down. The moments within atomic spheres, whose radii are about 0.4 of each atom's shortest bond and so grow with it, are V1 ±0.68, V2 ±0.20 μB.", "This is the lowest state found from 20 collinear starts. On one structure from earlier in the search, far from the final one, rougher runs with fewer k-points give the states these energies in meV per magnetic atom, by the share of V–V pairs that are opposed: all at 2.65 Å and none at 4.89 Å, −12.7; this order (half at 2.65 Å and 3/4 at 4.89 Å), −6.4; no moments, 0; all at 2.65 Å and half at 4.89 Å, +5.8. With each relaxed and with the full k-points, this state lies 89 meV per magnetic atom below parallel spins. The order that is lowest in the list has no final run to set against this one, so the pattern of the opposed spins is in doubt. The atoms that count as magnetic here are half of the V.", "This order ends lower than in the list, after a relaxation that shifts atoms by up to 0.13 Å.", "Band gap (vdW-DF3-opt2): 0.17 eV, indirect. The least direct gap is 0.22 eV. That is in the zone of the magnetic cell, which is twice as large as the crystal's primitive cell and folds its bands."], "on_the_method": {"caveats": ["The order that is lowest in the list has no final run to set against this one, so the pattern of the opposed spins is in doubt."]}}, "run_times": {"this_calculation": ["VASP, vdW-DF3-opt2 single point, 17 runs (14 atoms): from 57 s (30 k-points, spin-polarised, light settings) to 6.7 min (270 k-points, spin-polarised) on 16 vCPUs, summing to 58 min.", "VASP, vdW-DF3-opt2 single point, 13 runs (spin-polarised): from 2.7 min (28 atoms, 48 k-points, light settings) to 20 min (56 atoms, 30 k-points, light settings) on 32 vCPUs, summing to 86 min.", "The learned potential PET-OMat, finite-difference Hessian to precondition DFT's relaxation, 9 runs: from 8 s (14 atoms) to 16 s (56 atoms) on 4 vCPUs, summing to 1.7 min.", "VASP, vdW-DF3-opt2 relaxation, 6 runs (14 atoms): from 11 min (120 k-points, spin-polarised, 5 steps) to 26 min (120 k-points, spin-polarised, 9 steps) on 16 vCPUs (AMD EPYC), summing to 2.0 h.", "VASP, vdW-DF3-opt2 relaxation, 3 runs (spin-polarised): from 3.2 h (28 atoms, 72 k-points, 21 steps) to 3.5 h (56 atoms, 36 k-points, 8 steps) on 32 vCPUs, summing to 10 h.", "VASP, vdW-DF3-opt2 single point with band energies (28 atoms, 80 k-points, bands at 257 k-points, spin-polarised): 51 min on 32 vCPUs (AMD EPYC).", "Together these used 440 vCPU-hours."]}}